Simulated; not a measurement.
{"formula": "Mg2Ga2Se2S3", "space_group": "P-3m1", "property": "Raman spectrum", "method": {"name": "harmonic modes at Γ, from force constants by displacements in r²SCAN+rVV10, and Born charges and Raman tensors by perturbation theory in r²SCAN, with Placzek's formula for a powder's areas at 532 nm and 300 K, off resonance", "program": "The DFT code, with our own scripts for the modes, their symmetries and their areas", "known_error": "In our tests on 40 insulators, half of 110 measured Raman lines were met within 1.4%, and nine in ten within 7%; the line of largest area was the one that is measured strongest in 8 of 10 crystals (whose spectra we took from memory), and no efficiency was set against a measured one."}, "notes": ["Strongest means of largest area. Widths aren't calculated, and a narrow line may stand taller.", "Only a few kinds of bond are examined in naming a mode's motion, so it may also stretch others.", "The remaining notes are on the crystal's structure and ground state.", "The gap in r²SCAN+rVV10 is typically 20 to 30% too narrow, by our tests."], "caution": "Some of these results are doubtful; see the notes after them.", "values": {"lines_allowed_by_symmetry": 8, "strongest_line_cm-1": 76, "strongest_line_percent_of_area": 39, "strongest_line_efficiency_1e-9_per_cm_per_sr": 1300, "total_efficiency_1e-9_per_cm_per_sr": 3200, "lines": [{"frequency_cm-1": 34, "symmetry": "Eg", "area_percent_of_strongest": null, "kinetic_energy_and_motion": "Se 50%, Ga 47%"}, {"frequency_cm-1": 76, "symmetry": "A1g", "area_percent_of_strongest": 100, "kinetic_energy_and_motion": "Se 51%, Ga 35%"}, {"frequency_cm-1": 99, "symmetry": "Eg", "area_percent_of_strongest": 36, "kinetic_energy_and_motion": "S 62%, Mg 36%"}, {"frequency_cm-1": 207, "symmetry": "Eg", "area_percent_of_strongest": 9, "kinetic_energy_and_motion": "Ga 52%, Se 48%; stretches Ga–Se"}, {"frequency_cm-1": 226, "symmetry": "A1g", "area_percent_of_strongest": 57, "kinetic_energy_and_motion": "Se 47%, Ga 25%, S 19%"}, {"frequency_cm-1": 265, "symmetry": "Eg", "area_percent_of_strongest": 6, "kinetic_energy_and_motion": "Mg 64%, S 36%; stretches Mg–S"}, {"frequency_cm-1": 332, "symmetry": "A1g", "area_percent_of_strongest": 5, "kinetic_energy_and_motion": "Mg 82%, Ga 17%; stretches Mg–S"}, {"frequency_cm-1": 462, "symmetry": "A1g", "area_percent_of_strongest": 42, "kinetic_energy_and_motion": "S 69%, Ga 23%; stretches Ga–S"}], "optical_modes_by_where_symmetry_allows_them": {"Raman": "4A1g + 4Eg", "infrared": "4A2u + 4Eu"}, "mean_electronic_permittivity": 5.6}, "structure": {"cell": {"a": 3.777, "c": 15.534}, "sites": [["Mg", "2d", "1/3", "2/3", 0.0964], ["Ga", "2d", "1/3", "2/3", 0.6789], ["Se", "2d", "1/3", "2/3", 0.3934], ["S", "1a", 0, 0, 0], ["S", "2d", "1/3", "2/3", 0.8193]], "relaxed_in": "r²SCAN+rVV10", "starting_structure": "a calculated one, made by putting other elements into a structure from the Materials Project or the Crystallography Open Database and relaxing it with the learned potential PET-OMat"}, "ground_state": {"method": "r²SCAN+rVV10", "program": "dft", "energy_above_hull_meV_per_atom": 2, "magnetic_order": "none"}, "notes_on_the_results": {"notes": ["Its lines under 50 cm⁻¹ aren't counted among the strongest, in the shares or in the efficiencies. They lie close to the laser's own line, and their areas go nearly as the inverse square of an unsure frequency. As calculated, and in percent of the strongest line above 50 cm⁻¹, the area is 27 at 34 cm⁻¹.", "In the vibration at 76 cm⁻¹, with the largest move of an atom taken as 0.1 Å, the first-order changes of length include +0.02 Å for Mg–S (2.54 to 2.65 Å long).", "For the three strongest lines above 50 cm⁻¹, the sites with at least 15% of the kinetic energy are: Se (51%) and Ga (35%) in the A1g line at 76 cm⁻¹; Se (47%), Ga (25%) and S2 (19%) in the A1g line at 226 cm⁻¹; S2 (69%) and Ga (23%) in the A1g line at 462 cm⁻¹. An element's sites are numbered in the structure's order.", "With a least direct gap of only 1.99 eV in r²SCAN+rVV10, the Raman strengths are rough, and in our test a gap of 1.2 eV gave ZnO the wrong strongest line. They grow fast as a gap narrows, so any error in the gap shows in them, and a laser of 2.33 eV that is near the real gap, or above it, gives other strengths, by resonance.", "A separate calculation of its harmonic spectrum, by frozen waves, found no imaginary mode at its own wavevectors."]}, "run_times": {"this_property": ["r²SCAN+rVV10 finite-difference Γ-point phonons with their ground state (9 atoms, 98 k-points): 24 s on 16 vCPUs (Intel Xeon).", "r²SCAN DFPT permittivity and Born charges with their ground state (9 atoms, 98 k-points, 363-point k-mesh for the density and further k-points of its own for the field's response): 1.9 min on 4 vCPUs (Intel Xeon 6975P-C).", "r²SCAN DFPT Raman tensors and χ⁽²⁾ with their ground state (9 atoms, 72 k-points, 784-point k-mesh for the density and further k-points of its own for the field's response): 2.9 min on 16 vCPUs (Intel Xeon).", "Together these used 60 vCPU-minutes."]}}